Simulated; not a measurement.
{"formula": "Hg2RhF8", "space_group": "P-1", "property": "magnetic ground state among collinear orders", "method": {"name": "r²SCAN", "program": "dft", "known_error": "On insulators without a U in our tests, it told rightly whether a magnet has a net moment or is an antiferromagnet in 124 of 135, missed measured ordered moments by 0.4 μB on average, and gave an order to 9 of 22 that really have none. Its competing phases and elements may have used any of our builds. Put on one zero, their energies agreed within 0.13 meV per atom in nine of ten, but about one magnetic run in fifty ended in another state."}, "notes": ["The moments are spins alone, and a site's is that within a sphere whose radius is about 0.4 of its atom's shortest bond. That holds only a third to three quarters of a 4d or 5d ion's spin.", "A label such as F3 counts that element's sites, in the structure's order.", "The values with spin–orbit coupling rest on a further run, with no atom moved and the spins started along c. All the others leave it out.", "The magnetic orders were compared without spin–orbit coupling, which is strong on Rh, and can change which is lowest."], "caution": "Some of these results are doubtful; see the notes after them.", "values": {"magnetic_order": "ferromagnetic", "kind_of_order_is_decided_in_this_method": false, "net_moment_μB_per_formula_unit": 1.0, "magnetisation_T": 0.076, "site_moments_μB": {"Rh": 0.57, "F3": 0.08, "F4": 0.06}, "with_spin_orbit": {"sizes_of_spin_moments_μB": {"Rh": 0.56}, "net_spin_moment_μB_per_formula_unit": 0.99}, "without_it_on_the_same_k_points": {"sizes_of_spin_moments_μB": {"Rh": 0.56}, "net_spin_moment_μB_per_formula_unit": 1.0}, "list_of_orders_from_another_structure_or_filling": [{"order": "spins opposed in all of the Rh–Rh pairs at 4.59 Å and none at 6.04 Å", "energy_meV_per_magnetic_atom": -3.6}, {"order": "spins opposed in all of the Rh–Rh pairs at 4.59 Å and half at 6.04 Å", "energy_meV_per_magnetic_atom": -3.6}, {"order": "spins opposed in all of the Rh–Rh pairs at 4.59 Å and all at 6.04 Å", "energy_meV_per_magnetic_atom": -3.6}, {"order": "parallel spins", "energy_meV_per_magnetic_atom": 0}]}, "structure": {"cell": {"a": 4.597, "b": 5.914, "c": 6.136, "alpha": 76.16, "beta": 72.96, "gamma": 76.63}, "sites": [["Hg", "2i", 0.3612, 0.3503, 0.3337], ["Rh", "1a", 0, 0, 0], ["F", "2i", 0.1922, 0.608, 0.575], ["F", "2i", 0.2453, 0.6805, 0.0271], ["F", "2i", 0.2546, 0.1114, 0.1269], ["F", "2i", 0.2658, 0.0543, 0.696]], "relaxed_in": "r²SCAN", "starting_structure": "a calculated one from the Alexandria database"}, "ground_state": {"method": "r²SCAN", "program": "dft", "energy_above_hull_meV_per_atom": 0}, "notes_on_the_results": {"notes": ["By their coarse meshes of k-points, the list's energies can be several meV off.", "The runs in the list of orders had another structure, spin state or filling of the orbitals than the ground state, so their energies don't measure the coupling of its spins.", "The crystal's relaxation began in space group C2/m with 11 atoms in the primitive cell, and didn't keep that symmetry.", "The magnetic order is undecided, since the lowest states are too close to rank with confidence. One of them has opposed spins and no net moment, and the values are for another.", "This is the lowest state found from seven collinear starts. The list's distances and energies, per Rh, are from rougher runs with fewer k-points, on the structure to which parallel spins first relaxed. With the two compared states relaxed and with the full k-points, the best other state (spins opposed in all of the pairs at 4.59 Å and half at 6.04 Å) lies 0.9 meV per Rh higher. The gap depends on the order: in r²SCAN and on the same k-points, another state, with opposed spins and no net moment, has a gap that is 0.07 eV wider. In the rougher runs, an opposed order at −3.6 meV per Rh has a gap in r²SCAN that is 0.18 eV wider than parallel spins'. The list leaves out further states, from 0.0 up.", "Parallel spins gain 44 meV per Rh by a distortion that changes the crystal's symmetry, to which an opposed order led, and the comparison allows for that.", "Without a U, the gap in r²SCAN of a compound with moments on an open d shell can be several times too narrow."]}}